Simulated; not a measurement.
{"property": "adsorption energy", "adsorbate": "butyne", "adsorbate_name": "2-butyne", "adsorbate_formula": "C4H6", "surface": "α-cristobalite SiO₂(101) with 4.9 single silanols per nm²", "series": ["Adsorption of butyne on the metals, nitrides and oxides that meet in selective deposition, changing the surface"], "definition": "The energy of the slab with one adsorbate, less those of the relaxed clean slab and the free adsorbate, so that a negative one means binding. It has no zero-point, thermal or spin–orbit term.", "method": "Plane-wave PAW DFT, with a dipole correction and Gaussian smearing of 0.01 eV, extrapolated to none. r²SCAN+rVV10 relaxed the slabs at a cutoff of 570 eV with the Γ point. rev-vdW-DF2, RPBE-D3, HSE06-D3 and ωB97M-V are self-consistent single points on those structures, at 510 eV (570 for ωB97M-V). D3 is the dftd3 library's, with zero damping for RPBE and Becke–Johnson damping for HSE06. The free adsorbate is in a box, at Γ, relaxed from a conformer that the learned potential OrbMol chose. The DFT code's cutoffs are the middle of a smooth edge, and its single points have its search for lower electronic states. The slab's runs have no spin, and that with the adsorbate was tested for a magnetic state.", "slab": "The slab was cut from the bulk crystal, with two sheets of tetrahedra. Its lowest layers are held at the bulk's places, and their cut bonds are capped with H. Its top was annealed with the learned potential PET-MAD-S 1.6, and r²SCAN+rVV10 then chose among several forms. Its cell has 64 O, 32 Si and 16 H, and one adsorbate on one side, which is 0.61 per nm².", "search": "The learned potential PET-MAD with D3 and another learned potential proposed poses from 240 starts and 48 further moves. DFT took a few steps in 10 trials, and went on to relax 5. The search was for the whole molecule, and didn't look for its reactions, whose products may lie much lower. Starts were put in contact, so a barrier may lie between the gas and a structure here.", "known_errors": "Against 14 measured energies of small molecules on hydroxylated silica, r²SCAN+rVV10 failed our check. It missed them by 0.51 eV on average (95% of their mean), mostly binding too strongly, and changes between like cases by 0.30 eV (326%). The other methods' errors in the energies were 83% in rev-vdW-DF2, 78% in RPBE-D3, 101% in HSE06-D3 and 93% in ωB97M-V. All but one of those cases set a powder against the best site of a small patch of glass, which has deep hollows and strained Si. They leave out additions across a Si–O bond, by a rule made after the first results. On quartz, the one crystal, r²SCAN+rVV10's error was 5%. In 76 adsorptions of molecules on silicon and, less often, its oxide and nitride, mostly weak ones, the mean differences from our values corrected to CCSD(T) were 8% (0.05 eV) for r²SCAN+rVV10, 10% for rev-vdW-DF2, 12% for ωB97M-V, 15% for RPBE-D3 and 17% for HSE06-D3. In 70 random cases, two searches that were at least as thorough as this one differed by over 0.05 eV in five (by up to 1.2 eV, or about 50%), and in a sixth only one of them found a minimum with the molecule whole. So a lower structure is missed in a few per cent or more. In 25 cases, 1.3 to 2 times the area moved the energy by 0.02 eV on average (1%), and 0.19 at most. In 27 cases on nine crystalline faces, a slab half as thick again moved it by 0.01 eV on average (1%) and 0.08 at most, but on rutile TiO₂(110) the thickness moved it by up to 0.3 eV (12%).", "adsorption_energy_eV": {"r²SCAN+rVV10": -0.58, "rev-vdW-DF2": -0.53, "RPBE-D3": -0.54, "HSE06-D3": -0.63, "ωB97M-V": -0.57}, "agreement": "The 5 functionals agree on the sign. They span 0.10 eV, or 17% of r²SCAN+rVV10's value.", "log10_of_the_desorption_rate_per_s": {"about": "Only an estimate, which takes the binding energy for the barrier. Its prefactor of 1e16 per second is assumed, and could be off by two or three powers of ten. Each 0.1 eV of error in the energy is about another, and r²SCAN+rVV10 mostly binds too strongly, so the true rate is probably higher, and may lie outside the range. A reaction may come first.", "150 °C": {"r²SCAN+rVV10": 9, "range_over_the_functionals": [8, 10]}, "300 °C": {"r²SCAN+rVV10": 11, "range_over_the_functionals": [10, 11]}}, "in_r²SCAN+rVV10": {"geometry": {"about": "A bond here is a distance within 0.4 Å of the sum of two covalent radii, or 0.3 Å with H.", "binding": "No atom of it is within bonding distance of the surface, and it has no ordinary hydrogen bond.", "pair_that_comes_nearest_to_a_bond_ang": {"adsorbate C to surface H": 2.12}, "height_of_its_lowest_C_over_the_outermost_O_ang": 1.5, "largest_move_in_the_slab_but_for_H_ang": {"O": 0.33}, "shortest_distance_to_its_periodic_images_ang": 7.95}, "parts_of_the_energy_eV": {"straining_the_slab": 0.1, "straining_the_adsorbate": 0.0, "joining_the_two_in_those_shapes": -0.68}, "rVV10's_term_within_the_whole_eV": -0.21, "bader_charges_e": {"net_on_the_adsorbate's_atoms": 0.05}, "dipole_of_the_free_adsorbate_debye": 0.0, "shift_of_the_vacuum_level_on_adsorption_eV": -0.2, "other_relaxed_structures": [{"binding": "It has become C4H7O (with OH from the slab, bonded to the surface's Si). Within the slab 1 Si–O bond opened.", "energy_from_the_same_zero_eV": -0.49}], "structure": {"about": "In Å, from the slab's nearest atom, with z along the outward normal.", "cell_ang": [[12.857, 0.0, 0.0], [-2.052, 12.692, 0.0], [0.0, 0.0, 29.0]], "adsorbate": ["C 0.88 -2.59 1.12", "C -0.33 -1.78 1.15", "C -1.34 -1.13 1.19", "C -2.57 -0.35 1.26", "H 1.37 -2.59 2.09", "H 0.65 -3.62 0.85", "H 1.60 -2.21 0.38", "H -2.72 0.04 2.27", "H -3.43 -0.97 1.00", "H -2.56 0.49 0.57"], "nearest_atoms_of_the_slab": ["H 0.00 0.00 0.00", "O 3.92 -2.69 -0.70", "O -0.20 -3.89 -1.76", "O -3.91 -0.69 -1.75", "O 0.96 -1.54 -2.29", "O -5.44 -2.42 -0.40", "O 0.33 0.54 -0.75", "H 3.01 0.47 -0.12", "O -2.73 1.64 -2.30", "H 4.78 -2.42 -0.37", "H -5.26 -3.37 -0.34", "Si 0.84 -3.09 -2.71", "Si -2.87 0.08 -2.72", "O 2.31 -3.72 -2.50", "H -2.38 3.72 -0.44", "O -1.81 -5.60 -0.41", "Si -5.18 -1.70 -1.83", "O -1.40 -0.56 -2.54", "O -3.30 3.73 -0.75", "Si 3.84 -3.31 -2.20", "Si 0.13 -0.15 -2.21", "Si -1.48 -4.88 -1.84", "H -1.49 -6.50 -0.28", "Si -3.54 3.04 -2.21"]}}, "orbital_levels_from_the_vacuum_eV": {"about": "A thin slab's edges differ from a thick crystal's, and may be those of either face. An empty level within 1.2 eV of the vacuum is left out.", "r²SCAN+rVV10": {"clean_slab_over_the_whole_zone": {"highest_filled": -8.31, "lowest_empty": -1.59}, "free_adsorbate": {"highest_filled": -6.09}, "with_the_adsorbate_on_the_mesh": {"highest_filled": -6.67, "lowest_empty": -1.41, "shares_of_those_on_the_adsorbate": [0.98, 0.07]}}, "HSE06": {"clean_slab_over_the_whole_zone": {"highest_filled": -9.17, "lowest_empty": -1.4}, "free_adsorbate": {"highest_filled": -6.74}, "with_the_adsorbate_on_the_mesh": {"highest_filled": -7.28, "lowest_empty": -1.24, "shares_of_those_on_the_adsorbate": [0.98, 0.13]}}}, "runs_below": "They are those on the slab with its adsorbate, and any that ran out of memory. The references' had like inputs, and are left out with their warnings. The first steps were stopped after six on purpose, which the DFT code can call a failure.", "run_times": ["relaxations with a learned potential, and not DFT (122 atoms): 52 s on one shared H100.", "search for poses with the learned potential PET-MAD-S 1.6.0 and D3 (122 atoms): 2,201 s on 16 vCPUs (AMD EPYC).", "r²SCAN+rVV10 first steps from several poses in the DFT code, 3 runs (122 atoms): 267 to 443 s each on 8 vCPUs (AMD EPYC).", "r²SCAN+rVV10 relaxation, 5 runs (122 atoms): 80 to 360 s each on 8 vCPUs (AMD EPYC, Intel Xeon).", "r²SCAN+rVV10 single point, 3 runs (122 atoms): 168 to 367 s each on 8 vCPUs (AMD EPYC, Intel Xeon).", "rev-vdW-DF2 and RPBE single points (122 atoms): 64 s on 8 vCPUs (AMD EPYC).", "HSE06 single point (122 atoms): 19 s on one H200.", "ωB97M-V single point (122 atoms): 18 s on one H200."]}